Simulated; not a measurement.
{"series": "Core levels of the products of the adsorption of Mo(C6H6)2 on the metals, nitrides and oxides that meet in selective deposition", "what_changes": "the surface", "about": "These values are gathered from the members' own records, and the series may have further members that aren't given here. A pair of members is compared in the methods that have both. The methods disagree on it if two put it in opposite orders, each by more than any stated margin, and it's otherwise too close to tell if one is within that margin. Signs are counted likewise. A percentage is null where the mean size is within the margin. Agreement between methods doesn't show that they're right.", "quantities": [{"quantity": "Mo 3d5/2 binding energy from the Fermi level, in eV", "methods_and_checks": ["Plane-wave PAW DFT in VASP 6.6.1, as the difference of total energies with and without a core hole, corrected on a surface for the hole's periodic images. Each functional takes the same structure, which r²SCAN+rVV10 in our DFT code relaxed, mostly from a learned potential's proposal. Each element's binding energies are tied to one measured line, so the functionals' agreement on their size shows little, and it's their changes between members that test them. The runs have a frozen core, and on our test molecules r²SCAN's 2p shifts of Al, Si, P and S were on average 6 to 7% larger than all-electron PySCF's, by up to 0.6 eV, and some metals' were off by as large a share or more. A small shift whose initial- and final-state parts nearly cancel can be off by a larger one. A member with unlike atoms of an element gives the sort that its note names. Unless the quantity names an element, that atom can be of another element from one member to the next, as the one that binds comes first. Outside metals each face has its own zero, its vacuum level, so a change of binding energy between faces includes that of their potentials, and spectra wouldn't show it as it stands. Members can differ in their site and coverage, and their own records have the known errors."], "members": [{"member": "bare Ru(0001)", "note": "3d5/2 of Mo in C12H10Mo, bonded to 10 C, and to 2 Ru of the surface; its sort is unchecked against measurements", "r²SCAN": 227.93, "RPBE": 227.96, "PBEsol": 227.97}, {"member": "Ru(0001), with a quarter layer of O in hcp hollows (2×2)", "note": "3d5/2 of Mo in C6H6Mo, bonded to 6 C, and to O and 3 Ru of the surface; its sort is unchecked against measurements", "r²SCAN": 228.01, "RPBE": 228.0, "PBEsol": 228.02}, {"member": "bare Mo(110)", "note": "3d5/2 of Mo in C12H11Mo, bonded to H and 9 C, and to 3 Mo of the surface; its own record has a doubt; its sort is unchecked against measurements", "r²SCAN": 227.93, "RPBE": 227.94, "PBEsol": 227.94}, {"member": "Mo(110), with half a layer of O in threefold hollows (2×1)", "note": "3d5/2 of Mo in C6H6Mo, bonded to 6 C, and to O and 3 Mo of the surface; its sort is unchecked against measurements", "r²SCAN": 227.54, "RPBE": 227.56, "PBEsol": 227.58}], "agreement": {"margin": 0.1, "all methods": {"on_each_member's_sign": {"agree": 4, "disagree": 0}, "on_each_pair's_order": {"agree": 3, "disagree": 0, "too_close_to_tell": 3}}, "RPBE against r²SCAN": {"on_each_member's_sign": {"agree": 4, "disagree": 0}, "on_each_pair's_order": {"agree": 3, "disagree": 0, "too_close_to_tell": 3}, "mean_difference": 0.0125, "mean_absolute_difference_as_percent_of_the_mean_size": 0.0, "mean_absolute_difference_in_changes_between_members_as_percent_of_their_mean_size": 9.2}, "PBEsol against r²SCAN": {"on_each_member's_sign": {"agree": 4, "disagree": 0}, "on_each_pair's_order": {"agree": 3, "disagree": 0, "too_close_to_tell": 3}, "mean_difference": 0.025, "mean_absolute_difference_as_percent_of_the_mean_size": 0.0, "mean_absolute_difference_in_changes_between_members_as_percent_of_their_mean_size": 8.5}}}, {"quantity": "shift from free Mo(C6H6)2's Mo bonded to 12 C, in eV", "methods_and_checks": ["Plane-wave PAW DFT in VASP 6.6.1, as the difference of total energies with and without a core hole, corrected on a surface for the hole's periodic images. Each functional takes the same structure, which r²SCAN+rVV10 in our DFT code relaxed, mostly from a learned potential's proposal. Each element's binding energies are tied to one measured line, so the functionals' agreement on their size shows little, and it's their changes between members that test them. The runs have a frozen core, and on our test molecules r²SCAN's 2p shifts of Al, Si, P and S were on average 6 to 7% larger than all-electron PySCF's, by up to 0.6 eV, and some metals' were off by as large a share or more. A small shift whose initial- and final-state parts nearly cancel can be off by a larger one. A member with unlike atoms of an element gives the sort that its note names. Unless the quantity names an element, that atom can be of another element from one member to the next, as the one that binds comes first. Outside metals each face has its own zero, its vacuum level, so a change of binding energy between faces includes that of their potentials, and spectra wouldn't show it as it stands. Members can differ in their site and coverage, and their own records have the known errors."], "members": [{"member": "bare Ru(0001)", "note": "3d5/2 of Mo in C12H10Mo, bonded to 10 C, and to 2 Ru of the surface; counted from free Mo(C6H6)2's Mo bonded to 12 C; its sort is unchecked against measurements", "r²SCAN": 0.56, "RPBE": 0.37, "PBEsol": 0.58}, {"member": "Ru(0001), with a quarter layer of O in hcp hollows (2×2)", "note": "3d5/2 of Mo in C6H6Mo, bonded to 6 C, and to O and 3 Ru of the surface; counted from free Mo(C6H6)2's Mo bonded to 12 C; its sort is unchecked against measurements", "r²SCAN": 0.8, "RPBE": 0.57, "PBEsol": 0.76}, {"member": "bare Mo(110)", "note": "3d5/2 of Mo in C12H11Mo, bonded to H and 9 C, and to 3 Mo of the surface; counted from free Mo(C6H6)2's Mo bonded to 12 C; its own record has a doubt; its sort is unchecked against measurements", "r²SCAN": 0.14, "RPBE": -0.07, "PBEsol": 0.12}, {"member": "Mo(110), with half a layer of O in threefold hollows (2×1)", "note": "3d5/2 of Mo in C6H6Mo, bonded to 6 C, and to O and 3 Mo of the surface; counted from free Mo(C6H6)2's Mo bonded to 12 C; its sort is unchecked against measurements", "r²SCAN": 0.21, "RPBE": 0.02, "PBEsol": 0.17}], "agreement": {"margin": 0.1, "all methods": {"on_each_member's_sign": {"agree": 2, "disagree": 0, "too_close_to_tell": 2}, "on_each_pair's_order": {"agree": 5, "disagree": 0, "too_close_to_tell": 1}}, "RPBE against r²SCAN": {"on_each_member's_sign": {"agree": 2, "disagree": 0, "too_close_to_tell": 2}, "on_each_pair's_order": {"agree": 5, "disagree": 0, "too_close_to_tell": 1}, "mean_difference": -0.205, "mean_absolute_difference_as_percent_of_the_mean_size": 48.0, "mean_absolute_difference_in_changes_between_members_as_percent_of_their_mean_size": 6.0}, "PBEsol against r²SCAN": {"on_each_member's_sign": {"agree": 4, "disagree": 0}, "on_each_pair's_order": {"agree": 5, "disagree": 0, "too_close_to_tell": 1}, "mean_difference": -0.02, "mean_absolute_difference_as_percent_of_the_mean_size": 7.0, "mean_absolute_difference_in_changes_between_members_as_percent_of_their_mean_size": 8.6}}}, {"quantity": "C 1s binding energy from the Fermi level, in eV", "methods_and_checks": ["Plane-wave PAW DFT in VASP 6.6.1, as the difference of total energies with and without a core hole, corrected on a surface for the hole's periodic images. Each functional takes the same structure, which r²SCAN+rVV10 in our DFT code relaxed, mostly from a learned potential's proposal. Each element's binding energies are tied to one measured line, so the functionals' agreement on their size shows little, and it's their changes between members that test them. The runs have a frozen core, and on our test molecules r²SCAN's 2p shifts of Al, Si, P and S were on average 6 to 7% larger than all-electron PySCF's, by up to 0.6 eV, and some metals' were off by as large a share or more. A small shift whose initial- and final-state parts nearly cancel can be off by a larger one. A member with unlike atoms of an element gives the sort that its note names. Unless the quantity names an element, that atom can be of another element from one member to the next, as the one that binds comes first. Outside metals each face has its own zero, its vacuum level, so a change of binding energy between faces includes that of their potentials, and spectra wouldn't show it as it stands. Members can differ in their site and coverage, and their own records have the known errors."], "members": [{"member": "bare Ru(0001)", "note": "1s of C in C12H10Mo, bonded to 2 C and Mo, and to 2 Ru of the surface; its sort is unchecked against measurements", "r²SCAN": 284.06, "RPBE": 284.12, "PBEsol": 284.29}, {"member": "Ru(0001), with a quarter layer of O in hcp hollows (2×2)", "note": "1s of C in C6H6Mo, bonded to H, 2 C and Mo; its sort is unchecked against measurements", "r²SCAN": 284.55, "RPBE": 284.53, "PBEsol": 284.61}, {"member": "bare Mo(110)", "note": "1s of C in C12H11Mo, bonded to 2 C, and to 3 Mo of the surface; its own record has a doubt; its sort is unchecked against measurements", "r²SCAN": 283.53, "RPBE": 283.6, "PBEsol": 283.79}, {"member": "Mo(110), with half a layer of O in threefold hollows (2×1)", "note": "1s of C in C6H6Mo, bonded to H, 2 C and Mo; its sort is unchecked against measurements", "r²SCAN": 284.66, "RPBE": 284.62, "PBEsol": 284.7}], "agreement": {"margin": 0.1, "all methods": {"on_each_member's_sign": {"agree": 4, "disagree": 0}, "on_each_pair's_order": {"agree": 5, "disagree": 0, "too_close_to_tell": 1}}, "RPBE against r²SCAN": {"on_each_member's_sign": {"agree": 4, "disagree": 0}, "on_each_pair's_order": {"agree": 5, "disagree": 0, "too_close_to_tell": 1}, "mean_difference": 0.0175, "mean_absolute_difference_as_percent_of_the_mean_size": 0.0, "mean_absolute_difference_in_changes_between_members_as_percent_of_their_mean_size": 10.6}, "PBEsol against r²SCAN": {"on_each_member's_sign": {"agree": 4, "disagree": 0}, "on_each_pair's_order": {"agree": 5, "disagree": 0, "too_close_to_tell": 1}, "mean_difference": 0.148, "mean_absolute_difference_as_percent_of_the_mean_size": 0.1, "mean_absolute_difference_in_changes_between_members_as_percent_of_their_mean_size": 21.4}}}, {"quantity": "shift from free Mo(C6H6)2's C bonded to H, 2 C and Mo, in eV", "methods_and_checks": ["Plane-wave PAW DFT in VASP 6.6.1, as the difference of total energies with and without a core hole, corrected on a surface for the hole's periodic images. Each functional takes the same structure, which r²SCAN+rVV10 in our DFT code relaxed, mostly from a learned potential's proposal. Each element's binding energies are tied to one measured line, so the functionals' agreement on their size shows little, and it's their changes between members that test them. The runs have a frozen core, and on our test molecules r²SCAN's 2p shifts of Al, Si, P and S were on average 6 to 7% larger than all-electron PySCF's, by up to 0.6 eV, and some metals' were off by as large a share or more. A small shift whose initial- and final-state parts nearly cancel can be off by a larger one. A member with unlike atoms of an element gives the sort that its note names. Unless the quantity names an element, that atom can be of another element from one member to the next, as the one that binds comes first. Outside metals each face has its own zero, its vacuum level, so a change of binding energy between faces includes that of their potentials, and spectra wouldn't show it as it stands. Members can differ in their site and coverage, and their own records have the known errors."], "members": [{"member": "bare Ru(0001)", "note": "1s of C in C12H10Mo, bonded to 2 C and Mo, and to 2 Ru of the surface; counted from free Mo(C6H6)2's C bonded to H, 2 C and Mo; its sort is unchecked against measurements", "r²SCAN": -0.84, "RPBE": -0.9, "PBEsol": -0.61}, {"member": "Ru(0001), with a quarter layer of O in hcp hollows (2×2)", "note": "1s of C in C6H6Mo, bonded to H, 2 C and Mo; counted from free Mo(C6H6)2's C bonded to H, 2 C and Mo; its sort is unchecked against measurements", "r²SCAN": -0.18, "RPBE": -0.33, "PBEsol": -0.17}, {"member": "bare Mo(110)", "note": "1s of C in C12H11Mo, bonded to 2 C, and to 3 Mo of the surface; counted from free Mo(C6H6)2's C bonded to H, 2 C and Mo; its own record has a doubt; its sort is unchecked against measurements", "r²SCAN": -1.78, "RPBE": -1.84, "PBEsol": -1.55}, {"member": "Mo(110), with half a layer of O in threefold hollows (2×1)", "note": "1s of C in C6H6Mo, bonded to H, 2 C and Mo; counted from free Mo(C6H6)2's C bonded to H, 2 C and Mo; its sort is unchecked against measurements", "r²SCAN": -0.2, "RPBE": -0.36, "PBEsol": -0.22}], "agreement": {"margin": 0.1, "all methods": {"on_each_member's_sign": {"agree": 4, "disagree": 0}, "on_each_pair's_order": {"agree": 5, "disagree": 0, "too_close_to_tell": 1}}, "RPBE against r²SCAN": {"on_each_member's_sign": {"agree": 4, "disagree": 0}, "on_each_pair's_order": {"agree": 5, "disagree": 0, "too_close_to_tell": 1}, "mean_difference": -0.108, "mean_absolute_difference_as_percent_of_the_mean_size": 14.3, "mean_absolute_difference_in_changes_between_members_as_percent_of_their_mean_size": 7.2}, "PBEsol against r²SCAN": {"on_each_member's_sign": {"agree": 4, "disagree": 0}, "on_each_pair's_order": {"agree": 5, "disagree": 0, "too_close_to_tell": 1}, "mean_difference": 0.112, "mean_absolute_difference_as_percent_of_the_mean_size": 16.3, "mean_absolute_difference_in_changes_between_members_as_percent_of_their_mean_size": 17.8}}}, {"quantity": "shift from the substrate's own line, of a surface atom that the species has changed, in eV", "methods_and_checks": ["Plane-wave PAW DFT in VASP 6.6.1, as the difference of total energies with and without a core hole, corrected on a surface for the hole's periodic images. Each functional takes the same structure, which r²SCAN+rVV10 in our DFT code relaxed, mostly from a learned potential's proposal. Each element's binding energies are tied to one measured line, so the functionals' agreement on their size shows little, and it's their changes between members that test them. The runs have a frozen core, and on our test molecules r²SCAN's 2p shifts of Al, Si, P and S were on average 6 to 7% larger than all-electron PySCF's, by up to 0.6 eV, and some metals' were off by as large a share or more. A small shift whose initial- and final-state parts nearly cancel can be off by a larger one. A member with unlike atoms of an element gives the sort that its note names. Unless the quantity names an element, that atom can be of another element from one member to the next, as the one that binds comes first. Outside metals each face has its own zero, its vacuum level, so a change of binding energy between faces includes that of their potentials, and spectra wouldn't show it as it stands. Members can differ in their site and coverage, and their own records have the known errors."], "members": [{"member": "bare Ru(0001)", "note": "3d5/2 of surface Ru bonded to H and 9 Ru, and to C of the species; its sort is unchecked against measurements", "r²SCAN": -0.17, "RPBE": -0.16, "PBEsol": -0.17}, {"member": "Ru(0001), with a quarter layer of O in hcp hollows (2×2)", "note": "3d5/2 of surface Ru bonded to O and 9 Ru, and to Mo of the species; its sort is unchecked against measurements", "r²SCAN": 0.09, "RPBE": 0.08, "PBEsol": 0.07}, {"member": "bare Mo(110)", "note": "3d5/2 of surface Mo bonded to H and 10 Mo, and to 3 C of the species; its own record has a doubt; its sort is unchecked against measurements", "r²SCAN": 0.05, "RPBE": 0.03, "PBEsol": 0.03}, {"member": "Mo(110), with half a layer of O in threefold hollows (2×1)", "note": "3d5/2 of surface Mo bonded to 2 O and 10 Mo, and to Mo of the species; its sort is unchecked against measurements", "r²SCAN": 0.22, "RPBE": 0.19, "PBEsol": 0.18}], "agreement": {"margin": 0.1, "all methods": {"on_each_member's_sign": {"agree": 2, "disagree": 0, "too_close_to_tell": 2}, "on_each_pair's_order": {"agree": 5, "disagree": 0, "too_close_to_tell": 1}}, "RPBE against r²SCAN": {"on_each_member's_sign": {"agree": 2, "disagree": 0, "too_close_to_tell": 2}, "on_each_pair's_order": {"agree": 5, "disagree": 0, "too_close_to_tell": 1}, "mean_difference": -0.0125, "mean_absolute_difference_as_percent_of_the_mean_size": 13.2, "mean_absolute_difference_in_changes_between_members_as_percent_of_their_mean_size": 10.7}, "PBEsol against r²SCAN": {"on_each_member's_sign": {"agree": 2, "disagree": 0, "too_close_to_tell": 2}, "on_each_pair's_order": {"agree": 5, "disagree": 0, "too_close_to_tell": 1}, "mean_difference": -0.02, "mean_absolute_difference_as_percent_of_the_mean_size": 15.1, "mean_absolute_difference_in_changes_between_members_as_percent_of_their_mean_size": 9.9}}}]}